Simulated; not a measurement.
{"formula": "Ba6PtTi5O18", "space_group": "P3m1", "property": "phonon spectrum", "method": {"name": "harmonic phonons by finite displacements in r²SCAN", "program": "The DFT code for the forces and phonopy 4.13 for the interpolation, with our own scripts for the force constants and sums", "known_error": "In our tests of r²SCAN on insulators without moments, the highest optical frequency at Γ, without any longitudinal shift, was typically 1.3% from the measured one (91 crystals) and the entropy at 298 K 1.2% (62), with nine in ten within about 6 and 4%, but one soft polar mode was 30% too low."}, "notes": ["The force constants are from frozen waves at 4 distinct wavevectors, on a superlattice that is at least 11 Å across.", "The LO–TO splitting is from Born charges and ε∞ found by perturbation theory with r²SCAN.", "The sums over the modes are given whether or not the crystal survives to each temperature, and leave out anharmonicity and thermal expansion.", "An instability between the calculated wavevectors could be missed, as could a weak one to a uniform strain.", "The Debye temperature is that of a Debye spectrum with the same mean frequency, and can lie far from the usual one, which rests on the sound waves.", "The dispersion's lines are in the reciprocal axes of the conventional cell, and run from Γ up to the wave that doubles the primitive cell. A point with * is interpolated, which is least sure for the lowest branches, and can make a real mode imaginary. At ζ = 0 the longitudinal modes have their shift for that direction.", "The values leave out spin–orbit coupling.", "The remaining notes are on the crystal's structure and ground state.", "In our tests on compounds of Rh, Ir, Pd, Pt or Au with oxygen or a halogen, the gap in r²SCAN was typically 30 to 50% narrower than HSE06's, which may itself be too wide.", "With spin–orbit coupling a gap in r²SCAN is usually too narrow, so it needn't be nearer the real one than the gap without."], "values": {"has_imaginary_modes": false, "highest_frequency_cm-1": 789, "optical_frequencies_at_gamma_cm-1": [43, 43, 71, 71, 85, 93, 93, 97, 100, 106, 112, 112, 117, 122, 122, 122, 125, 125, 145, 145, 145, 149, 149, 159, 159, 168, 168, 176, 181, 191, 191, 192, 219, 241, 241, 241, 257, 263, 263, 280, 280, 287, 289, 302, 302, 302, 307, 307, 323, 323, 333, 338, 338, 348, 348, 387, 387, 393, 394, 394, 410, 410, 417, 431, 431, 446, 470, 477, 477, 477, 511, 511, 524, 524, 537, 537, 558, 561, 561, 613, 646, 646, 647, 705, 741, 778, 789], "frequencies_at_zone_boundary_cm-1": {"A": [31, 31, 35, 35, 71, 71, 73, 73, 86, 86, 92, 100, 106, 111, 117, 117, 119, 119, 127, 127, 136, 136, 141, 153, 153, 153, 156, 160, 160, 163, 164, 164, 198, 198, 206, 235, 245, 245, 252, 257, 257, 259, 276, 284, 284, 289, 294, 294, 313, 313, 325, 325, 330, 330, 343, 354, 354, 386, 386, 386, 394, 394, 410, 410, 424, 431, 431, 438, 451, 475, 477, 477, 511, 511, 525, 525, 536, 536, 548, 561, 561, 573, 640, 646, 646, 689, 731, 740, 779, 789], "M": [73, 75, 79, 83, 86, 91, 93, 94, 96, 98, 99, 100, 102, 103, 106, 114, 116, 120, 126, 139, 142, 145, 160, 165, 168, 173, 183, 185, 198, 210, 220, 228, 229, 232, 237, 238, 243, 248, 248, 255, 256, 277, 279, 285, 287, 295, 304, 306, 308, 324, 327, 332, 338, 344, 346, 354, 356, 361, 370, 373, 387, 390, 407, 407, 412, 424, 428, 431, 452, 467, 472, 477, 486, 495, 505, 528, 541, 545, 555, 562, 568, 608, 630, 646, 661, 691, 713, 728, 762, 784], "L": [75, 77, 80, 81, 86, 91, 94, 95, 96, 97, 99, 100, 102, 104, 108, 111, 119, 121, 123, 136, 141, 143, 159, 167, 170, 170, 179, 192, 204, 213, 221, 224, 226, 226, 231, 237, 241, 248, 256, 259, 263, 275, 275, 279, 293, 299, 307, 308, 312, 315, 329, 333, 340, 343, 345, 348, 354, 360, 373, 374, 379, 393, 401, 407, 418, 424, 428, 439, 443, 467, 468, 480, 485, 500, 503, 532, 535, 541, 561, 563, 567, 605, 631, 646, 661, 691, 713, 727, 764, 783]}, "dispersion_cm-1": {"(ζ, 0, 0)": {"ζ = 0": [0, 0, 0, 43, 51, 71, 71, 85, 93, 95, 97, 100, 106, 112, 112, 117, 122, 122, 122, 125, 129, 145, 145, 148, 149, 157, 159, 167, 169, 176, 179, 181, 191, 192, 194, 219, 241, 241, 247, 257, 263, 278, 280, 287, 289, 299, 302, 302, 305, 307, 321, 323, 333, 336, 338, 348, 348, 386, 387, 390, 393, 394, 405, 410, 417, 417, 431, 441, 446, 470, 477, 477, 490, 511, 513, 524, 524, 537, 554, 558, 561, 613, 633, 646, 647, 705, 725, 741, 778, 789], "ζ = 1/4*": [49, 50, 64, 76, 82, 83, 87, 88, 93, 96, 99, 107, 108, 111, 113, 113, 116, 120, 124, 125, 136, 150, 157, 160, 164, 168, 169, 181, 182, 186, 195, 201, 206, 206, 216, 225, 240, 246, 251, 263, 265, 272, 282, 284, 288, 294, 299, 299, 311, 316, 323, 324, 328, 339, 347, 351, 356, 378, 381, 386, 389, 397, 403, 408, 408, 425, 427, 428, 456, 465, 472, 474, 481, 507, 508, 526, 526, 542, 557, 561, 585, 598, 623, 647, 663, 700, 721, 728, 771, 788], "ζ = 1/2": [73, 75, 79, 83, 86, 91, 93, 94, 96, 98, 99, 100, 102, 103, 106, 114, 116, 120, 126, 139, 142, 145, 160, 165, 168, 173, 183, 185, 198, 210, 220, 228, 229, 232, 237, 238, 243, 248, 248, 255, 256, 277, 279, 285, 287, 295, 304, 306, 308, 324, 327, 332, 338, 344, 346, 354, 356, 361, 370, 373, 387, 390, 407, 407, 412, 424, 428, 431, 452, 467, 472, 477, 486, 495, 505, 528, 541, 545, 555, 562, 568, 608, 630, 646, 661, 691, 713, 728, 762, 784]}, "(ζ, ζ, 0)": {"ζ = 0": [0, 0, 0, 43, 51, 71, 71, 85, 93, 95, 97, 100, 106, 112, 112, 117, 122, 122, 122, 125, 129, 145, 145, 148, 149, 157, 159, 167, 169, 176, 179, 181, 191, 192, 194, 219, 241, 241, 247, 257, 263, 278, 280, 287, 289, 299, 302, 302, 305, 307, 321, 323, 333, 336, 338, 348, 348, 386, 387, 390, 393, 394, 405, 410, 417, 417, 431, 441, 446, 470, 477, 477, 490, 511, 513, 524, 524, 537, 554, 558, 561, 613, 633, 646, 647, 705, 725, 741, 778, 789], "ζ = 1/3*": [73, 74, 76, 84, 85, 87, 90, 93, 94, 99, 100, 104, 106, 106, 111, 112, 119, 122, 123, 134, 134, 161, 162, 170, 191, 193, 202, 204, 211, 212, 218, 221, 222, 226, 228, 235, 245, 260, 261, 262, 263, 269, 270, 280, 281, 293, 295, 315, 319, 321, 329, 332, 344, 344, 344, 355, 364, 365, 366, 379, 386, 391, 405, 408, 414, 420, 428, 432, 434, 465, 466, 474, 486, 487, 512, 523, 532, 552, 560, 567, 585, 601, 607, 656, 664, 692, 714, 728, 755, 780], "ζ = 1/2": [73, 75, 79, 83, 86, 91, 93, 94, 96, 98, 99, 100, 102, 103, 106, 114, 116, 120, 126, 139, 142, 145, 160, 165, 168, 173, 183, 185, 198, 210, 220, 228, 229, 232, 237, 238, 243, 248, 248, 255, 256, 277, 279, 285, 287, 295, 304, 306, 308, 324, 327, 332, 338, 344, 346, 354, 356, 361, 370, 373, 387, 390, 407, 407, 412, 424, 428, 431, 452, 467, 472, 477, 486, 495, 505, 528, 541, 545, 555, 562, 568, 608, 630, 646, 661, 691, 713, 728, 762, 784]}, "(0, 0, ζ)": {"ζ = 0": [0, 0, 0, 43, 43, 71, 71, 87, 93, 93, 97, 101, 106, 112, 112, 118, 122, 122, 125, 125, 139, 145, 145, 145, 149, 149, 159, 159, 169, 169, 177, 181, 191, 191, 192, 219, 241, 241, 241, 257, 263, 263, 280, 280, 289, 301, 302, 302, 307, 307, 323, 323, 333, 338, 338, 348, 348, 387, 387, 392, 394, 394, 410, 410, 417, 431, 431, 442, 452, 475, 477, 477, 511, 511, 524, 524, 537, 537, 548, 561, 561, 573, 640, 646, 646, 689, 730, 741, 778, 789], "ζ = 1/4*": [18, 18, 39, 41, 41, 71, 71, 86, 90, 90, 95, 100, 106, 114, 114, 115, 121, 121, 126, 126, 140, 140, 140, 148, 151, 151, 160, 160, 165, 167, 167, 172, 195, 195, 200, 235, 238, 243, 243, 258, 260, 260, 282, 282, 289, 291, 297, 297, 310, 310, 324, 324, 334, 334, 339, 351, 351, 386, 386, 389, 394, 394, 410, 410, 421, 431, 431, 440, 452, 475, 477, 477, 511, 511, 524, 524, 536, 536, 548, 561, 561, 573, 640, 646, 646, 689, 730, 741, 778, 789], "ζ = 1/2": [31, 31, 35, 35, 71, 71, 73, 73, 86, 86, 92, 100, 106, 111, 117, 117, 119, 119, 127, 127, 136, 136, 141, 153, 153, 153, 156, 160, 160, 163, 164, 164, 198, 198, 206, 235, 245, 245, 252, 257, 257, 259, 276, 284, 284, 289, 294, 294, 313, 313, 325, 325, 330, 330, 343, 354, 354, 386, 386, 386, 394, 394, 410, 410, 424, 431, 431, 438, 451, 475, 477, 477, 511, 511, 525, 525, 536, 536, 548, 561, 561, 573, 640, 646, 646, 689, 731, 740, 779, 789]}}, "density_of_states": {"bin_width_cm-1": 40, "percent_of_modes": [0, 4, 15, 6, 8, 7, 7, 8, 8, 6, 7, 4, 3, 4, 3, 2, 2, 2, 2, 2]}, "mean_frequency_cm-1": 317, "mean_frequency_by_element_cm-1": {"Ba": 107, "Pt": 194, "Ti": 307, "O": 397}, "debye_temperature_of_the_mean_frequency_K": 609, "widest_gap_cm-1": 24, "branch_groups": [{"branches": 83, "range_cm-1": [0, 640], "kinetic_energy_percent": {"O": 57, "Ba": 22, "Ti": 17}}, {"branches": 2, "range_cm-1": [646, 665], "kinetic_energy_percent": {"O": 96}}, {"branches": 1, "range_cm-1": [689, 705], "kinetic_energy_percent": {"O": 89, "Ti": 10}}, {"branches": 2, "range_cm-1": [713, 741], "kinetic_energy_percent": {"O": 90}}, {"branches": 2, "range_cm-1": [755, 789], "kinetic_energy_percent": {"O": 93}}], "zero_point_energy_meV_per_atom": 59.0, "vibrational_free_energy_meV_per_atom": {"50 K": 59, "100 K": 57, "200 K": 46, "298 K": 27, "600 K": -69, "1000 K": -252}, "vibrational_entropy_J_per_K_mol_atoms": {"50 K": 1.7, "100 K": 6.1, "200 K": 14.9, "298 K": 22.2, "600 K": 37.6, "1000 K": 49.9}, "isochoric_heat_capacity_J_per_K_mol_atoms": {"50 K": 3.8, "100 K": 9.2, "200 K": 16.5, "298 K": 20.0, "600 K": 23.4, "1000 K": 24.4}, "isochoric_specific_heat_at_298_K_J_per_g_K": 0.388, "mean_on_site_force_constant_N_per_m": {"Ba": 109, "Pt": 657, "Ti": 331, "O": 176}, "rms_displacement_along_one_axis_at_298_K_Å": {"Ba": 0.079, "Pt": 0.053, "Ti": 0.069, "O": 0.082}, "rms_displacement_along_one_axis_at_0_K_Å": {"Ba": 0.036, "Pt": 0.025, "Ti": 0.039, "O": 0.057}, "rms_displacement_by_axis_at_298_K_Å": {"Ba": {"c": 0.083, "perpendicular to c": 0.077}, "Pt": {"c": 0.05, "perpendicular to c": 0.054}, "Ti": {"c": 0.062, "perpendicular to c": 0.073}, "O": {"c": 0.082, "perpendicular to c": 0.083}}}, "structure": {"cell": {"a": 5.732, "c": 14.091}, "sites": [["Ba", "1a", 0, 0, 0], ["Ba", "1a", 0, 0, 0.3074], ["Ba", "1b", "1/3", "2/3", 0.1535], ["Ba", "1b", "1/3", "2/3", 0.6533], ["Ba", "1c", "2/3", "1/3", 0.4965], ["Ba", "1c", "2/3", "1/3", 0.8077], ["Pt", "1a", 0, 0, 0.7487], ["Ti", "1a", 0, 0, 0.5526], ["Ti", "1b", "1/3", "2/3", 0.3987], ["Ti", "1b", "1/3", "2/3", 0.9012], ["Ti", "1c", "2/3", "1/3", 0.0541], ["Ti", "1c", "2/3", "1/3", 0.2448], ["O", "3d", 0.1664, 0.8336, 0.4882], ["O", "3d", 0.1707, 0.8293, 0.8313], ["O", "3d", 0.4973, 0.5027, 0.3281], ["O", "3d", 0.5, 0.5, 0.9908], ["O", "3d", 0.8161, 0.1839, 0.1596], ["O", "3d", 0.8487, 0.1513, 0.6566]], "relaxed_in": "r²SCAN", "starting_structure": "a calculated one from the Materials Project"}, "ground_state": {"method": "r²SCAN", "program": "dft", "energy_above_hull_meV_per_atom": 0, "magnetic_order": "none"}, "notes_on_the_results": {"notes": ["The optical frequencies at Γ are without the shift of the longitudinal modes, which takes none above the highest.", "The zone's boundary is listed only where a wave doubles the cell. The softest mode there has 61% of its kinetic energy on Ba, 26% on Ti and 13% on O, and moves the atoms mostly perpendicular to c. Ti moves furthest."]}, "run_times": {"this_property": ["r²SCAN single point, 94 runs: from 31 s (30 atoms, 72 k-points) to 15 min (60 atoms, 36 k-points) on 4 vCPUs, summing to 4.6 h.", "r²SCAN single point, 67 runs: from 16 s (30 atoms, 72 k-points) to 2.4 min (60 atoms, 36 k-points) on 16 vCPUs, summing to 54 min.", "r²SCAN single point, 20 runs (60 atoms, 36 k-points): 4 to 5 s each on one H100 GPU, summing to 89 s.", "r²SCAN DFPT permittivity and Born charges with their ground state (30 atoms, 50 k-points, further k-points of its own for the field's response): 5 s on one H100 GPU.", "phonopy, phonon spectrum and thermal properties from given force constants (30 atoms): 9 s on 4 vCPUs (AMD EPYC).", "phonopy, phonon density of states from given force constants (30 atoms): 5 s on 4 vCPUs (AMD EPYC).", "phonopy, phonon dispersion from given force constants (30 atoms): 2 s on 4 vCPUs (AMD EPYC).", "Together these used 33 vCPU-hours and 94 s of an H100."]}}